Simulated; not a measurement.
{"fragment": "CH2OH", "formula": "CH3O", "covered_by": "acac*, 3 in the cell, or 1.8 a nm²", "abbreviations": {"acac": "acetylacetonate, C5H7O2"}, "face": "Ru(10-15)", "about": "Part of a network of reactions for the thermal atomic layer deposition of Ru on itself. The slab was cut from the crystal at rev-vdW-DF2's lattice (a = 2.711, c = 4.276 Å), and is 7.2 Å thick, with its lowest 50% of atoms held. It has narrow (0001) terraces, between steps of both close-packed sorts. In rev-vdW-DF2's tests of this slab with Cl, CO and an adatom, a finer k-mesh than the energies' moved an energy of adsorption by up to 0.01 eV (0.6%), a wider cell (where the site was the same) by 0.01 eV (0.6%), and more held layers by 0.13 eV (7.0%), where the percentages are of those energies' mean size.", "method": "Plane-wave PAW DFT in our DFT code. rev-vdW-DF2 made the structures and vibrations, from starts that learned potentials proposed, and r²SCAN+rVV10, optB88-vdW and RPBE are single points on those structures. optB88-vdW is close kin to rev-vdW-DF2, so their agreement shows little. RPBE has no dispersion, so it binds large fragments too weakly, to the slab and to each other. A star marks what is adsorbed. Energies are electronic, with no zero-point energy unless they say so. PET-MAD ran with D3 dispersion. The slab is Ru100, with its lowest 50 atoms held, in a cell of 1.69 nm² by 25 Å, with a dipole correction. Its k-mesh is 2×2 shifted for structures and 2×2 shifted for energies, which are extrapolated from a Gaussian smearing of 0.2 eV. Each energy had a search for lower electronic states. rev-vdW-DF2's also tested for a magnet, and the other methods have spin only where it found one. In a bond or a structure the slab's atoms are marked (s) and the layer's (l), and z is from the slab's highest atom under the layer alone. Atoms count as bonded within 1.22 times the sum of their covalent radii plus 0.1 Å, and hollows of different stacking aren't told apart. Wavenumbers are with the slab held still, so by the reduced mass the stretch of a bond to one of its atoms is too low, by up to about half where that atom is much the lighter. The layer is held still too, so the stretch of a heavy atom's bond to one of its light atoms can be several times too low. The layer's copies are spectators, and whatever the equation names is added to them. Every structure has that same count, which stay whole on the slab but are arranged anew, and its energy is taken against the layer alone, as its own search arranged it, which needn't be the lowest way. What is added can squeeze the spectators into the rest of a small cell, which can cost more than on a wide face at this coverage. Only a metal atom that is added, bare or in a complex, may bond to spectators, and not if one of its ligands is their like. Any other bond to one counts as another species, and so as another step. Whether such a layer would form, or last at a process's temperature, isn't tested here.", "the_layer_alone_in_rev-vdW-DF2": {"copies_by_their_bonds": {"C to 1 Ru (×2); O to 1 Ru; O to 2 Ru": 1, "O to 2 Ru (×2)": 1, "C to 1 Ru (×2); O to 1 Ru (×2)": 1}}, "known_errors": ["Against 9 binding energies of H, O and small molecules on Ru, Rh and Ir, derived from measurements, the mean absolute error was 0.33 eV (29% of the mean size) in rev-vdW-DF2, 0.49 (43%) in r²SCAN+rVV10, 0.33 (29%) in optB88-vdW and 0.29 (25%) in RPBE. In rev-vdW-DF2, all of them were too strong. RPBE's error is mostly that of NH₃ and two alkanes, which it binds too weakly or not at all. In rev-vdW-DF2, 7 differences between them of over 0.2 eV (0.61 on average) were 25% off, and 100% had the right sign. So rev-vdW-DF2 missed our pass mark (0.2 eV and 25%, with differences under 50% off and 85% right in sign). Trends between faces are barely tested. No measured case had a halogen, a precursor or a large ligand, or was on Mo or a compound.", "That check is of clean faces. Among spectators only two values were checked, water's binding among O on Ru and CO's barrier to burning among O on Rh (with 0.44 of a layer, against the measured 0.5), and the mean absolute error was 0.18 eV (20% of the mean size) in rev-vdW-DF2, 0.33 (37%) in r²SCAN+rVV10, 0.18 (21%) in optB88-vdW and 0.27 (30%) in RPBE. These are too few for a pass.", "A lower arrangement may exist. A fragment that is no step's reactant has seldom had such a start.", "Of 161 random states and tops on covered faces, a search twice as long from another seed found one lower by over 0.1 eV for 29 (18%), by 1.12 eV at most, and only a higher one for 25. It found one for 1 of the 2 that had none.", "In 14 random cases with no spin in the narrower cells, VASP's r²SCAN+rVV10 gave the saddles' heights over their two ends within 0.008 eV of this program's on average (1.0% of their mean size), and 0.04 eV at worst."], "search": "The learned potential PET-MAD relaxed 66 starts, and then 32 changes to the lowest. Some were set aside, as it bonded to a spectator (6 starts); a spectator broke up (2 starts). Another learned potential relaxed the lowest again. DFT relaxed 4 of the proposed structures.", "reaction": "CH4(g) + H2O(g) → CH2OH* + 1.5 H2(g)", "its_energy_eV": {"covered": {"rev-vdW-DF2": 0.17, "r²SCAN+rVV10": 0.17, "optB88-vdW": 0.1, "RPBE": 1.12, "range": "1.02 eV, 262% of their mean size (0.07 eV without RPBE)", "signs": "agree"}, "clean": {"rev-vdW-DF2": 0.36, "r²SCAN+rVV10": 0.32, "optB88-vdW": 0.35, "RPBE": 1.15}}, "rise_from_the_clean_face_eV": {"rev-vdW-DF2": -0.18, "r²SCAN+rVV10": -0.14, "optB88-vdW": -0.25, "RPBE": -0.03, "range": "0.22 eV, 147% of their mean size (0.11 eV without RPBE)", "signs": "too near zero to tell"}, "in_rev-vdW-DF2": {"bonded": "C to 1 Ru; O to 1 Ru", "bonded_on_the_clean_face": "C to 1 Ru; O to 1 Ru", "bonds_to_the_slab_Å": {"C1–Ru(s)": [2.09], "O4–Ru(s)": [2.14]}, "own_bonds_Å": {"C1–H2": 1.1, "C1–H3": 1.1, "C1–O4": 1.45, "O4–H5": 1.03}, "bader_charge_e": -0.15, "bader_charges_e": {"C1": 0.22, "H2": 0.04, "H3": 0.03, "O4": -1.07, "H5": 0.62}, "work_function_eV": {"the_layer_alone": 4.04, "with_it": 4.05}, "wavenumbers_cm-1": "127 166 244 366 446 516 865 1012 1095 1127 1370 1402 2587 2912 2985", "to_the_nearest_spectators_Å": ["H5–O(l) 1.56", "H3–H(l) 3.69", "C1–O(l) 3.88"], "structure_Å": "C1 0.00 0.00 1.76; H2 -0.62 -0.89 1.93; H3 0.76 0.12 2.55; O4 -0.83 1.19 1.76; H5 -1.81 0.92 1.58; Ru(s) 1.05 -0.29 -0.03; Ru(s) -0.17 2.09 -0.06; O(l) -3.25 0.46 1.22; H(l) 3.95 1.79 3.34; O(l) 2.11 -3.25 1.94"}, "notes": ["Some of the clean face's values are from a cell of another width."], "run_times": ["a search for a fragment's layers with the learned potential PET-MAD (240 atoms): 7,437 s on 16 vCPUs (AMD EPYC).", "anneals by molecular dynamics, and relaxations with a learned potential, and not DFT (142 atoms): 126 s on one shared H100.", "relaxations with a learned potential, and not DFT, 2 runs (142 to 147 atoms): 3 s each on one shared H100.", "rev-vdW-DF2 relaxation of a slab in our DFT code, 8 runs (142 to 147 atoms): 330 to 2,333 s each on 16 vCPUs (AMD EPYC, Intel Xeon).", "rev-vdW-DF2 single point on a slab in our DFT code, with a search for lower electronic states, 4 runs (142 to 147 atoms): 78 to 1,176 s each on 16 vCPUs (AMD EPYC, Intel Xeon).", "a search for a fragment's poses with the learned potential PET-MAD (105 atoms): 247 s on 16 vCPUs (AMD EPYC).", "a search for a fragment's poses among spectators with the learned potential PET-MAD (147 atoms): 975 s on 16 vCPUs (Intel Xeon).", "r²SCAN+rVV10 single point on a slab in our DFT code, with a search for lower electronic states, 2 runs (142 to 147 atoms): 311 to 1,121 s each on 16 vCPUs (AMD EPYC, Intel Xeon).", "optB88-vdW single point on a slab in our DFT code, with a search for lower electronic states, 2 runs (142 to 147 atoms): 181 to 242 s each on 16 vCPUs (Intel Xeon).", "RPBE single point on a slab in our DFT code, with a search for lower electronic states, 2 runs (142 to 147 atoms): 64 to 77 s each on 16 vCPUs (AMD EPYC, Intel Xeon).", "rev-vdW-DF2 force constants of an adsorbate by finite differences in our DFT code (147 atoms): 1,363 s on 16 vCPUs (Intel Xeon)."]}